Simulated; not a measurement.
{"formula": "BaGa2Ge2O8", "space_group": "P2_1/c", "property": "point defect", "of": {"defect": "K on Ba's site"}, "method": {"name": "r²SCAN supercell at one k-point, searched from several starting structures in PBEsol, relaxed in VASP, given its energies by single points in our DFT code, corrected for its size, and set against HSE06's band edges", "program": "VASP 6.6.1 for the supercells' structures, with our DFT code for their energies, our DFT code for the band edges and the permittivity, and pydefect 0.10.1 for the correction", "known_error": "Twenty-four acceptors' levels were 0.26 eV from measured ones on average, and mostly too deep, and localised holes were up to 0.8 eV too deep; formation energies were 0.5 eV off for Schottky and Frenkel pairs, nearly all in halides, and a like calculation of neutral oxygen vacancies was 0.8 eV off. All those tests but the oxygen vacancies' had VASP's energies for the supercells, and not our DFT code's. The cells weren't relaxed again in our DFT code, which would usually change the energies only slightly. A capture's relaxation and emission peak are more sensitive to that."}, "notes": ["Charges from +1 to −1 were calculated, in a supercell of 104 atoms whose images lie 12.8 Å apart. There, at one mean-value k-point, away from Γ, VASP relaxed ten defect structures with PBEsol, and then, with r²SCAN, the best at each charge that the defect held. A relaxation stops, often at its first step in the second functional, once it is predicted to gain under 4 meV more in the first or 8 meV in the second, and that gain is counted. One that runs out of steps may have up to 50 meV left. The size correction (after Kumagai and Oba) uses a static permittivity of 7.1 to 7.3 by axis.", "The remaining notes are on the crystal's structure and ground state.", "The gap in r²SCAN is typically 20 to 30% too narrow, by our tests."], "caution": "Some of these results are doubtful; see the notes after them.", "values": {"host_band_gap_eV": 5.32, "stable_charges": [0, -1], "further_charges_may_be_stable": true, "transition_levels": [{"charges": "0/-1", "above_valence_band_eV": 1.6, "below_conduction_band_eV": 3.72, "kind": "hole localised at the defect"}], "formation_energy_with_fermi_level_at_valence_band_top_eV": {"+1": null, "0": 2.06, "-1": 3.66}, "formation_energy_with_fermi_level_in_mid_gap_eV": 1.0, "growth_for_these_energies": {"favours_the_defect": "most", "chemical_potentials_from_elements_at_0_K_eV": {"K": -2.83, "Ba": -6.12}, "in_equilibrium_with": ["O₂ gas at 1000 K and 1 bar", "solid K₂BaGe₈O₁₈ from the Materials Project", "solid KGa₃Ge₂O₉ (structure by analogy)", "solid K₂Ga₂Ge₃O₁₀ (structure by analogy)"]}, "unpaired_electrons": {"0": 1, "-1": 0}, "capture_of_a_carrier": {"charge_before": 0, "captures": "electron", "zero_phonon_line_eV": 3.72, "relaxation_energy_eV": 1.24, "mean_phonon_energy_meV": 58, "huang_rhys_factor": 21.2, "classical_barrier_to_nonradiative_capture_eV": 1.25, "emission_peak_if_radiative_eV": 2.49, "emission_width_at_300_K_eV": 0.7}}, "structure": {"cell": {"a": 8.794, "b": 9.954, "c": 9.372, "beta": 90.32}, "sites": [["Ba", "4e", 0.2499, 0.0879, 0.1087], ["Ga", "4e", 0.0712, 0.6919, 0.0615], ["Ga", "4e", 0.4328, 0.0798, 0.7288], ["Ge", "4e", 0.0628, 0.0835, 0.7355], ["Ge", "4e", 0.4386, 0.6961, 0.065], ["O", "4e", 0.006, 0.0771, 0.3027], ["O", "4e", 0.0587, 0.6336, 0.6257], ["O", "4e", 0.0629, 0.1916, 0.5898], ["O", "4e", 0.2447, 0.0879, 0.8137], ["O", "4e", 0.2609, 0.6433, 0.0065], ["O", "4e", 0.4297, 0.1906, 0.5746], ["O", "4e", 0.4411, 0.6363, 0.624], ["O", "4e", 0.4928, 0.0896, 0.2992]], "relaxed_in": "r²SCAN", "starting_structure": "a measured one from the Crystallography Open Database"}, "ground_state": {"method": "r²SCAN", "program": "our DFT code", "energy_above_hull_meV_per_atom": 0, "magnetic_order": "none"}, "notes_on_the_results": {"notes": ["Aligned by the mean electrostatic potential, HSE06's valence-band top lies 0.83 eV below r²SCAN's, and its conduction-band bottom 0.38 eV above r²SCAN's, whose gap is 4.11 eV with the supercell's settings. Unless it is said below, a deep level stays put while those edges move, so its depth changes by that edge's shift.", "The formation energies and levels are from single points in our DFT code with r²SCAN, at the same k-point, on the structures that VASP relaxed: the perfect cell's and the defect's at charges of +1, 0 and −1, and also as the trapped hole distorts it. The elements' energies are our DFT code's too, as the chemical potentials are. The structures, the spins, the orbitals that decide which states count and the relaxation that follows a capture are VASP's. So are r²SCAN's own gap and band edges above, and the energy by which the perfect crystal traps a carrier, which therefore compares only roughly with the energies here.", "At the level (0/−1) the hole is localised on a single O (one with 1 Ga, 1 Ge and 1 K neighbours). Its energy is taken from the orbital that it empties, in the distorted cell with that orbital filled, since r²SCAN would spread it out, and moves with the valence-band top from r²SCAN to HSE06. It isn't known whether the defect can turn positive, since no starting structure put a second hole into the first one's distortion.", "At a charge of −1, it has 7 O at 2.74 to 2.86 Å, where Ba had 7 O at 2.73 to 2.82 Å. At a charge of 0 the defect has the localised hole. 81% of its orbital is on one O. The O's bond to Ge, of 1.75 Å, lengthens by 0.11 Å, its bond to Ga, of 1.81 Å, lengthens by 0.12 Å, and its bond to K, of 2.76 Å, lengthens by 0.13 Å.", "At a charge of 0 the defect can capture an electron from the conduction-band bottom, which frees 3.72 eV. The atoms then move, by 3.2 amu^½ Å in mass-weighted distance, and give 1.24 eV to phonons, so the emission peaks at 2.49 eV. Of that relaxation, 0.33 eV is the correction for the cell's size, mostly for the ions' polarisation beyond it. The motion and its forces are only those within the cell. By the forces that set off that motion, the phonons' mean energy is 58 meV, and so the Huang–Rhys factor is 21. That makes the band 0.63 eV wide at half its height in the cold, and 0.70 eV at 300 K. The two states' parabolas cross 1.3 eV up, which is the classical barrier to capture without light. Any error in HSE06's gap passes into these energies. Stiff modes rule the phonons' mean energy, so the Huang–Rhys factor is a lower bound. In our tests in GaN, this method's emission peaks were 0.15 to 0.9 eV too low.", "By this method a hole also traps itself in the perfect crystal, by 0.92 eV, so no more than the rest of its depth binds it to the defect.", "O₂ is taken as no richer than at 1000 K and 1 bar, and all else is at 0 K. With the Fermi level less than 1.66 eV below the conduction-band bottom its energy is below zero, so it would form until it had pushed the Fermi level back.", "Only the nearest neighbours are listed, so longer bonds may be left out. HSE06 often makes so wide a gap too narrow, by a few tenths of an eV or, in the widest, by over 2 eV, so levels may lie further from one edge or both than is given, and one just inside the true gap may be missed. The edges' error also passes into the formation energies of charged states, and of those with a shallow or localised carrier.", "With two or more holes, this defect may have a lower structure than the search found, since two O atoms can then bond, and not every pair was tried. So the values that this is likeliest to change aren't given, and the others are for the structures that were found.", "The remaining notes are on the crystal's structure and ground state.", "An estimate puts this formula's other structure higher. It rests on a stored DFT result in our DFT code's r²SCAN+rVV10, shifted by a fit to the scale of our DFT code's r²SCAN. Only the shift depends on a structure that a learned potential relaxed."]}, "run_times": {"this_property": ["Our DFT code, r²SCAN single point (52 atoms, 16 k-points): 18 s on 16 vCPUs (AMD EPYC).", "Our DFT code, r²SCAN single point, 5 runs (104 atoms, 1 k-point): from 62 s to 2.5 min (spin-polarised) on 4 vCPUs (Intel Xeon), summing to 11 min.", "Our DFT code, HSE06 single point with band energies (52 atoms, 8 k-points, bands at 1 k-point): 3.6 min on 32 vCPUs (AMD EPYC).", "Our DFT code, r²SCAN single point with band energies (52 atoms, 24 k-points, bands at 4 k-points): 23 s on 16 vCPUs (AMD EPYC).", "Our DFT code, r²SCAN single point with band energies (52 atoms, 24 k-points, bands at 12 k-points): 2.7 min on 4 vCPUs (Intel Xeon).", "Our DFT code, r²SCAN DFPT Γ-point phonons, permittivity and Born charges with their ground state (52 atoms, 16 k-points, further k-points of its own for the field's response): 4.8 min on 16 vCPUs (AMD EPYC).", "pydefect, finite-size charge corrections, 19 runs: 2 to 4 s each on 4 vCPUs, summing to 51 s.", "Its runs, timed or not, include those on the perfect crystal, and any on an element, but not those behind its hull of competing phases."]}}